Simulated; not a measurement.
{"formula": "Tl3LaTm2Te6", "space_group": "C2/m", "property": "effective masses", "method": {"name": "r²SCAN+rVV10 without spin–orbit coupling or phonons, as the bare bands' conductivity masses, averaged over each edge's carriers at 300 K", "program": "Our DFT code and BoltzTraP2 26.3.1", "known_error": "We have no test with 4f electrons in the core, and in our tests against HSE06 with spin–orbit coupling, r²SCAN's mean masses were 8% off for the electrons of 12 semiconductors and 13% off for the holes of nine, which were mostly too light."}, "notes": ["A carrier's mass is the harmonic mean over directions.", "The distance to the next band is the least at one k-point, among the states within 0.1 eV of the edge.", "Spin–orbit coupling on its heavy atoms can change the masses markedly.", "Real 4f levels, which are left out, can lie within the gap, and then take the place of a band edge.", "Coordinates of k are in the reciprocal axes of the conventional cell.", "The remaining notes are on the crystal's structure and ground state.", "Tm is calculated as trivalent, with its 4f electrons held in the core, so their moment and levels are left out. Its PAW file is pslibrary's, regenerated with an added f projector that was set by agreement with VASP.", "Tm's empty 4f level may really lie below the conduction band, and narrow the gap.", "Without spin–orbit coupling, a narrow gap in r²SCAN+rVV10 of a compound of Sb, Te, Hg or Tl can be too wide as well as too narrow.", "With spin–orbit coupling a gap in r²SCAN+rVV10 is usually too narrow, so it needn't be nearer the real one than the gap without.", "The ground state's values with spin–orbit coupling are our DFT code's without it, plus the changes that VASP finds in r²SCAN, since our DFT code can't add it with our PAW files that hold 4f electrons in the core."], "caution": "The crystal's structure or ground state is in some doubt; see the notes after the results.", "structure": {"cell": {"a": 7.711, "b": 13.342, "c": 8.468, "beta": 107.65}, "sites": [["Tl", "2a", 0, 0, 0], ["Tl", "4g", 0, 0.3387, 0], ["La", "2d", 0, 0.5, 0.5], ["Tm", "4h", 0, 0.1674, 0.5], ["Te", "4i", 0.2221, 0, 0.713], ["Te", "8j", 0.2471, 0.3257, 0.7179]], "relaxed_in": "r²SCAN+rVV10", "starting_structure": "a calculated one from the Alexandria database"}, "values": {"electron_mass_mₑ": 0.7, "electron_masses_by_direction_mₑ": {"along a": 0.4, "along b": 0.74, "normal to the ab plane": 2.1}, "electron_density_of_states_mass_mₑ": 3.0, "effective_density_of_conduction_states_at_300_K_per_cm3": 1.3e+20, "conduction_bottom_at": "near k = (0.57, 0.31, −0.44)", "distance_to_the_next_conduction_band_eV": 0.0, "hole_mass_mₑ": 0.25, "hole_masses_by_direction_mₑ": {"at 2° from the normal to the ab plane": 0.18, "across that direction": 0.3}, "hole_density_of_states_mass_mₑ": 0.24, "effective_density_of_valence_states_at_300_K_per_cm3": 3e+18, "valence_top_at": "zone-boundary point k = (0, 0, 0.5)", "distance_to_the_next_valence_band_eV": 0.88}, "ground_state": {"method": "r²SCAN+rVV10", "program": "our DFT code", "energy_above_hull_meV_per_atom": 5, "magnetic_order_without_4f_moments": "none"}, "notes_on_the_results": {"notes": ["The remaining notes are on the crystal's structure and ground state.", "The ground state's band edges weren't searched for again with spin–orbit coupling, so its gap with that may be too wide."]}, "run_times": {"this_property": ["Our DFT code, r²SCAN+rVV10 single point with band energies, 6 runs (12 atoms, 63 k-points): from 26 s (bands at 46 k-points) to 1.9 min (bands at 320 k-points) on 16 vCPUs (Intel Xeon), summing to 6.3 min.", "Our DFT code, r²SCAN+rVV10 single point with band energies (12 atoms, 63 k-points, bands at 1 k-point): 34 s on 4 vCPUs (Intel Xeon).", "BoltzTraP2, band interpolation and Boltzmann transport (12 atoms, 4 bands, 717 irreducible k-points): 32 s on 4 vCPUs (AMD EPYC).", "Together these used 1.8 vCPU-hours."]}}